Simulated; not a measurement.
{"formula": "NaNpO2(CO3)", "space_group": "Pmn2_1", "property": "band gap", "method": {"name": "HSE06, without phonons or spin–orbit coupling", "program": "dft", "known_error": "We have no test on such magnets, and in our tests on four magnetic dioxides of actinides HSE06 missed the measured gap by 0.3 eV on average."}, "notes": ["Spin–orbit coupling, which is left out, splits a partly filled f shell, and may change this gap markedly.", "Coordinates of k are in the reciprocal axes of the conventional cell.", "The remaining notes are on the crystal's structure and ground state.", "A partly filled 5f shell has several states in r²SCAN, and a calculation can end in one that is up to 0.1 eV per atom above the lowest, with another gap and another ranking of the magnetic orders.", "The ground state's moments on neptunium are the spins alone, without the orbital moments that spin–orbit coupling brings. The real moments on neptunium, and their order, may be quite different, or they may vanish.", "r²SCAN puts the filled 5f levels of neptunium too high and the empty ones too low, so the real gap may be much wider than r²SCAN's, as it was by 1.5 to 2 eV in our tests of three dioxides.", "r²SCAN can choose the wrong magnetic order, or give one to a crystal that really has none."], "caution": "The crystal's structure or ground state is in some doubt; see the notes after the results.", "structure": {"cell": {"a": 4.89, "b": 4.385, "c": 10.602}, "sites": [["Na", "2a", 0, 0.2786, 0], ["Np", "2a", 0, 0.7662, 0.2551], ["C", "2a", 0, 0.85, 0.7518], ["O", "2a", 0, 0.1387, 0.7801], ["O", "2a", 0, 0.742, 0.4267], ["O", "2a", 0, 0.7802, 0.0819], ["O", "4b", 0.2322, 0.723, 0.7382]], "relaxed_in": "r²SCAN", "starting_structure": "a calculated one from the Materials Project"}, "values": {"band_gap_eV": 3.98, "gap_type": "direct", "valence_top_at": "zone-boundary point k = (0, 0.5, 0)", "conduction_bottom_at": "zone-boundary point k = (0, 0.5, 0)", "least_direct_gap_eV": 3.98, "band_gap_with_spin_orbit_eV": null}, "ground_state": {"method": "r²SCAN", "program": "dft", "energy_above_hull_meV_per_atom": 0, "band_gap_eV": 1.74, "band_gap_with_spin_orbit_eV": 1.69, "magnetic_order": "ferromagnetic", "kind_of_order_is_decided_in_this_method": false}, "notes_on_the_results": {"notes": ["Both edges belong to the majority spin.", "HSE06 with spin–orbit coupling isn't set up here for magnets. The change that the coupling makes in r²SCAN would leave a gap of 3.93 eV, but what it does to this partly filled shell there needn't hold in HSE06.", "The remaining notes are on the crystal's structure and ground state.", "The magnetic order is undecided, since the lowest states are too close to rank with confidence."]}, "run_times": {"this_property": ["HSE06 single point with band energies, 2 runs (16 atoms, 36 k-points, bands at 4 k-points, spin-polarised): 3.5 to 4.3 min each on 16 vCPUs (AMD EPYC).", "PBEsol+U single point, 2 runs (16 atoms, 18 k-points, spin-polarised): 14 to 37 s each on 4 vCPUs (AMD EPYC).", "PBEsol+U search for the lowest filling of the orbitals (16 atoms, 18 k-points, spin-polarised, light settings): 80 s on 4 vCPUs (AMD EPYC).", "Together these used 2.2 vCPU-hours."]}}